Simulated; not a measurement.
{"material": "amorphous SiO₂/largely crystalline HfO₂ with an oxide layer of 75% Tc and 25% B", "family": "dipole layers between amorphous silica and largely crystalline hafnia", "design": {"dopant": "B", "codopant": "Tc", "share": 75}, "added_cations_1e14_per_cm2": {"B": 1.81, "Tc": 5.44}, "method": "Learned potentials made this structure. NEP89 quenched the two films, and PET-MAD relaxed them, and then, with every mass set to 25 u, melted the middle of the stack at 5000 K, held it at 3200 K for 4.5 ps, cooled it to 1400 K in 9 ps and then to 100 K, and relaxed it. r²SCAN at 500 eV (PAW, Γ point, dipole correction) then relaxed it for up to 12 steps, towards 0.12 eV/Å. Atoms tagged 0 stayed where the potentials put them, and those tagged 2 moved as one body. The undoped stacks' and crystalline oxides' values were calculated beforehand in the DFT code, with the same PAW files. A threshold shift is the vacuum step of a blank, which is the same stack with a layer of HfO₂, less this stack's. In trials with Tc alone, no chain of bonds joined the silica to the hafnia in 8 of 11 cells. The shift of such a cell is that of two separate faces with the oxide between them, and not of a bonded gate stack.", "check_against_measurements": "This method missed its check: for six elements, differences between mean shifts were 0.32 V off, where 0.25 was allowed and predicting no change gives 0.44. That supports a large change's direction, and not its size. The other quantities are unchecked. No measured shift was compared for B. No measured shift was compared for Tc.", "limits": "There is no silicon channel, gate metal or fixed charge, and the layer was put at the interface by hand. The potentials have no explicit long-range electrostatics. PET-MAD's energies favour large dipoles more than r²SCAN's do, so it probably exaggerates differences between layers. The slab's free faces can set its gap. The melt's height is fixed by an assumed volume for each oxide, which the added thickness mostly repeats.", "note": "This is one small glass. Its step scatters from glass to glass by 0.6 to 1.2 V, depending on the layer, so only the mean of many is a prediction. A state's shares are as the DFT code divides it among the atoms, and another division would give other shares.", "zero_of_the_shifts": "The blank only adds HfO₂ to HfO₂, which should shift nothing, yet its vacuum step lies 0.26 ± 0.05 V from that of the stack with no layer, for an unknown cause. So the zero of these shifts is unsure by about that much, and those from the blank were mostly more negative than the measured ones.", "r2SCAN": {"vacuum_step_hafnia_less_silica_eV": -1.021, "slab_gap_eV": 1.598, "highest_filled_state_shares": {"O": 0.93, "Si": 0.0, "Hf": 0.07, "Tc": 0.0, "B": 0.0}, "lowest_empty_state_shares": {"O": 0.49, "Si": 0.0, "Hf": 0.01, "Tc": 0.5, "B": 0.0}, "threshold_shift_V": -0.655, "largest_force_left_eV_per_angstrom": 0.824, "dopants": {"B": {"effective_coordination_number": 2.88, "oxygen_bond_angstrom": 1.376, "share_of_its_oxygens_on_Si": 0.5, "share_of_its_oxygens_on_Hf": 0.5}, "Tc": {"effective_coordination_number": 3.78, "oxygen_bond_angstrom": 1.709, "share_of_its_oxygens_on_Si": 0.04, "share_of_its_oxygens_on_Hf": 0.26}}, "Si_O_Si_bridges": 46, "oxygens_on_one_Si": 4, "O_O_bonds": 0}, "structure_from_the_learned_potentials": {"cell_angstrom": [10.5, 10.5, 32.0], "elements": "O O O O Si O O Si Si Si O O Si O O O O Si Si O O O O O Si Si O Si O O O O O Si Si Si O Si Si Si Si O O O O O O Si O O O O O O O O O O Si Si Si O O Si O O Si O O O Si O O O Hf O O Hf O O O Hf O O Hf O Hf Hf O O O O Hf Hf Hf O O O Hf Hf O O O O O O O Hf Hf Hf Hf O O Hf Hf O O O O Hf O O Hf Hf O Hf O Hf O O O Hf O O O O O O Hf O O O O O O O Tc O O O O Tc O O O O O O O O Tc B O Tc O O Tc O O O B Tc O O O O", "tags": "01001011111001110110111010011010100000000111001001101010000100000110111021211212122221222112111221122222221111111222111112112112121212122222121111111111111111111111111111111111", "positions_angstrom": [[6.782, 2.084, 7.649], [9.429, 8.403, 10.741], [2.41, 1.189, 8.446], [6.141, 0.869, 5.409], [0.49, 6.234, 12.467], [6.708, 7.78, 6.678], [5.532, 7.116, 12.117], [10.266, 0.859, 11.66], [10.113, 5.248, 9.927], [6.429, 8.442, 11.847], [1.676, 3.486, 12.522], [4.824, 8.987, 5.53], [7.979, 6.825, 7.096], [5.3, 2.154, 12.104], [4.736, 6.153, 10.052], [0.645, 6.168, 10.832], [10.348, 5.186, 8.331], [2.369, 0.41, 9.9], [8.355, 7.473, 9.97], [9.706, 1.882, 8.052], [1.21, 0.905, 10.924], [7.773, 8.518, 12.778], [8.647, 5.9, 10.308], [5.014, 4.557, 7.846], [5.205, 0.767, 11.253], [10.426, 5.354, 6.716], [1.465, 5.712, 6.264], [0.093, 3.568, 12.155], [2.138, 9.36, 9.479], [2.702, 5.34, 8.542], [10.267, 3.76, 10.563], [10.083, 3.88, 6.159], [9.988, 2.152, 12.594], [9.359, 0.531, 8.886], [7.016, 2.098, 6.036], [4.957, 0.007, 6.137], [5.346, 5.989, 5.588], [6.513, 0.741, 8.506], [1.21, 9.049, 8.169], [5.143, 7.518, 6.197], [9.977, 2.309, 6.505], [6.914, 8.1, 10.325], [9.965, 10.107, 12.625], [10.09, 4.922, 12.907], [9.336, 6.486, 6.22], [7.905, 10.429, 8.525], [3.708, 0.552, 10.746], [2.366, 6.455, 7.414], [0.948, 1.643, 6.17], [5.692, 9.882, 11.954], [6.135, 1.104, 9.997], [7.331, 5.355, 7.285], [10.256, 7.54, 13.045], [8.602, 1.874, 5.696], [4.065, 3.667, 10.244], [1.222, 7.476, 7.96], [6.362, 3.542, 5.636], [3.753, 7.246, 7.06], [2.174, 0.802, 6.85], [2.549, 4.546, 13.386], [5.979, 4.816, 6.566], [10.334, 9.829, 8.445], [5.356, 10.391, 7.735], [4.13, 4.898, 9.162], [1.809, 9.721, 6.822], [1.978, 6.043, 13.09], [4.876, 3.662, 11.688], [3.577, 0.885, 6.03], [9.22, 0.868, 10.443], [4.047, 4.296, 12.923], [9.336, 8.663, 12.341], [8.545, 7.534, 8.415], [7.59, 5.492, 24.764], [7.557, 4.653, 16.95], [2.338, 6.611, 25.061], [2.61, 6.979, 22.93], [7.551, 6.205, 20.907], [9.34, 1.36, 25.062], [9.28, 6.734, 22.999], [7.588, 8.018, 24.572], [0.236, 2.094, 20.855], [4.088, 4.028, 26.161], [4.08, 2.771, 24.578], [5.838, 7.984, 26.524], [2.338, 1.363, 25.062], [0.638, 4.836, 21.148], [5.84, 6.61, 25.056], [4.087, 9.277, 26.159], [2.341, 5.177, 26.591], [2.725, 9.947, 16.294], [0.871, 2.565, 16.467], [0.585, 8.018, 24.575], [5.617, 5.647, 20.995], [2.274, 0.793, 20.742], [3.986, 3.104, 22.41], [5.841, 5.176, 26.584], [0.586, 2.769, 24.58], [5.819, 6.737, 22.864], [4.242, 8.204, 22.485], [5.839, 1.36, 25.061], [9.339, 2.733, 26.532], [2.336, 7.985, 26.53], [5.838, 10.424, 26.587], [2.339, 10.426, 26.588], [4.088, 0.246, 24.769], [7.588, 2.768, 24.577], [5.947, 4.02, 22.226], [9.335, 4.905, 20.222], [7.512, 2.79, 22.529], [0.574, 3.285, 22.556], [5.545, 0.399, 21.311], [0.15, 5.228, 16.348], [8.876, 8.969, 21.175], [0.588, 9.273, 26.159], [7.589, 9.273, 26.158], [9.339, 10.423, 26.589], [2.329, 4.254, 22.858], [3.663, 9.944, 21.686], [7.478, 1.291, 21.175], [7.762, 7.654, 22.353], [9.612, 6.54, 19.269], [7.589, 0.243, 24.77], [2.374, 5.871, 21.333], [9.374, 0.448, 21.194], [9.338, 7.982, 26.527], [10.442, 8.226, 19.792], [2.361, 4.494, 17.833], [7.59, 4.026, 26.157], [5.677, 1.585, 22.969], [9.337, 5.176, 26.586], [4.131, 1.827, 20.828], [0.589, 4.025, 26.164], [2.187, 1.739, 22.634], [5.837, 2.736, 26.529], [6.057, 0.095, 19.31], [0.589, 0.242, 24.769], [0.59, 5.49, 24.77], [2.337, 2.735, 26.534], [9.34, 6.609, 25.057], [4.08, 8.02, 24.575], [9.38, 1.474, 22.947], [4.088, 5.494, 24.77], [3.869, 4.534, 20.913], [2.519, 4.311, 14.987], [5.115, 8.953, 17.461], [10.292, 3.527, 19.0], [3.175, 9.428, 14.471], [0.664, 10.052, 20.716], [9.108, 7.578, 15.943], [6.124, 9.183, 22.16], [5.717, 2.765, 17.725], [1.432, 4.148, 16.468], [0.262, 8.876, 17.906], [4.286, 0.159, 14.214], [2.847, 7.537, 17.797], [3.094, 10.018, 19.115], [4.024, 7.982, 14.459], [4.22, 7.082, 20.823], [9.053, 3.948, 22.122], [1.524, 7.354, 20.326], [3.457, 9.089, 17.704], [5.451, 6.055, 11.231], [7.604, 3.724, 19.629], [7.458, 10.168, 18.324], [2.095, 9.516, 13.189], [7.318, 0.186, 16.745], [10.408, 8.608, 16.15], [7.773, 8.516, 18.371], [6.017, 4.824, 11.54], [8.854, 0.443, 19.085], [0.605, 2.592, 19.512], [6.608, 4.102, 18.211], [1.311, 8.003, 15.361], [5.589, 5.392, 18.829], [1.749, 1.986, 19.154], [10.012, 10.085, 15.464]]}, "structure_after_r2SCAN": {"cell_angstrom": [10.5, 10.5, 32.0], "elements": "O O O O Si O O Si Si Si O O Si O O O O Si Si O O O O O Si Si O Si O O O O O Si Si Si O Si Si Si Si O O O O O O Si O O O O O O O O O O Si Si Si O O Si O O Si O O O Si O O O Hf O O Hf O O O Hf O O Hf O Hf Hf O O O O Hf Hf Hf O O O Hf Hf O O O O O O O Hf Hf Hf Hf O O Hf Hf O O O O Hf O O Hf Hf O Hf O Hf O O O Hf O O O O O O Hf O O O O O O O Tc O O O O Tc O O O O O O O O Tc B O Tc O O Tc O O O B Tc O O O O", "tags": "01001011111001110110111010011010100000000111001001101010000100000110111021211212122221222112111221122222221111111222111112112112121212122222121111111111111111111111111111111111", "positions_angstrom": [[6.782, 2.084, 7.649], [9.46, 8.338, 10.77], [2.41, 1.189, 8.446], [6.141, 0.869, 5.409], [0.421, 6.125, 12.532], [6.708, 7.78, 6.678], [5.516, 7.158, 12.115], [10.286, 0.782, 11.674], [10.084, 5.211, 9.93], [6.438, 8.467, 11.85], [1.6, 3.418, 12.443], [4.824, 8.987, 5.53], [7.979, 6.825, 7.096], [5.28, 2.156, 12.115], [4.743, 6.154, 10.052], [0.616, 6.076, 10.896], [10.348, 5.186, 8.331], [2.38, 0.4, 9.895], [8.362, 7.46, 9.973], [9.706, 1.882, 8.052], [1.229, 0.872, 10.94], [7.783, 8.532, 12.782], [8.62, 5.878, 10.291], [5.014, 4.557, 7.846], [5.213, 0.778, 11.25], [10.426, 5.354, 6.716], [1.465, 5.712, 6.264], [0.008, 3.49, 12.12], [2.15, 9.352, 9.47], [2.702, 5.34, 8.542], [10.182, 3.704, 10.533], [10.083, 3.88, 6.159], [9.938, 2.07, 12.586], [9.359, 0.531, 8.886], [7.016, 2.098, 6.036], [4.957, 0.007, 6.137], [5.346, 5.989, 5.588], [6.513, 0.741, 8.506], [1.21, 9.049, 8.169], [5.143, 7.518, 6.197], [9.977, 2.309, 6.505], [6.937, 8.12, 10.336], [10.062, 10.015, 12.641], [9.993, 4.817, 12.906], [9.336, 6.486, 6.22], [7.905, 10.429, 8.525], [3.726, 0.547, 10.725], [2.366, 6.455, 7.414], [0.948, 1.643, 6.17], [5.702, 9.906, 11.968], [6.146, 1.116, 9.997], [7.331, 5.355, 7.285], [10.209, 7.443, 13.114], [8.602, 1.874, 5.696], [4.061, 3.674, 10.25], [1.222, 7.476, 7.96], [6.362, 3.542, 5.636], [3.753, 7.246, 7.06], [2.174, 0.802, 6.85], [2.447, 4.388, 13.424], [5.979, 4.816, 6.566], [10.334, 9.829, 8.445], [5.356, 10.391, 7.735], [4.13, 4.898, 9.162], [1.809, 9.721, 6.822], [1.862, 5.899, 13.249], [4.831, 3.663, 11.72], [3.577, 0.885, 6.03], [9.238, 0.795, 10.458], [3.955, 4.23, 12.951], [9.359, 8.598, 12.372], [8.545, 7.534, 8.415], [8.022, 5.232, 25.576], [7.527, 4.424, 17.453], [2.77, 6.351, 25.873], [3.022, 6.744, 23.743], [7.964, 5.924, 21.726], [9.772, 1.1, 25.874], [9.709, 6.48, 23.804], [8.02, 7.758, 25.384], [0.691, 1.85, 21.623], [4.52, 3.768, 26.973], [4.512, 2.511, 25.39], [6.27, 7.724, 27.336], [2.77, 1.102, 25.874], [1.05, 4.601, 21.974], [6.272, 6.35, 25.868], [4.519, 9.017, 26.971], [2.773, 4.917, 27.403], [3.033, 9.527, 16.843], [1.326, 2.149, 16.985], [1.017, 7.758, 25.387], [6.029, 5.399, 21.84], [2.744, 0.564, 21.494], [4.421, 2.835, 23.218], [6.273, 4.916, 27.396], [1.018, 2.508, 25.392], [6.249, 6.488, 23.679], [4.674, 7.964, 23.295], [6.271, 1.1, 25.873], [9.771, 2.472, 27.344], [2.768, 7.724, 27.342], [6.27, 10.164, 27.399], [2.771, 10.166, 27.4], [4.52, -0.015, 25.58], [8.02, 2.508, 25.388], [6.392, 3.739, 23.024], [9.759, 4.668, 20.994], [7.948, 2.505, 23.347], [1.004, 3.026, 23.35], [6.012, 0.134, 22.083], [0.629, 4.816, 17.128], [9.339, 8.72, 21.953], [1.02, 9.013, 26.971], [8.021, 9.012, 26.969], [9.771, 10.163, 27.401], [2.756, 3.981, 23.679], [4.111, 9.669, 22.383], [7.936, 1.038, 21.949], [8.21, 7.396, 23.138], [9.974, 6.358, 20.114], [8.021, -0.017, 25.582], [2.791, 5.622, 22.163], [9.843, 0.199, 21.98], [9.77, 7.721, 27.339], [10.937, 7.991, 20.535], [3.213, 4.009, 17.741], [8.022, 3.766, 26.969], [6.127, 1.297, 23.767], [9.769, 4.915, 27.398], [4.606, 1.568, 21.63], [1.021, 3.765, 26.976], [2.622, 1.475, 23.399], [6.269, 2.476, 27.341], [6.582, -0.245, 20.088], [1.021, -0.018, 25.581], [1.022, 5.23, 25.582], [2.769, 2.475, 27.346], [9.772, 6.349, 25.869], [4.512, 7.76, 25.386], [9.822, 1.21, 23.745], [4.52, 5.234, 25.581], [4.292, 4.276, 21.75], [2.352, 3.928, 14.978], [5.547, 9.062, 17.941], [10.792, 3.34, 19.79], [3.338, 8.762, 14.991], [1.13, 9.812, 21.431], [9.531, 6.992, 16.686], [6.557, 8.936, 22.973], [5.904, 2.574, 18.664], [1.861, 3.722, 16.758], [0.735, 8.448, 18.55], [4.607, -0.659, 14.76], [3.551, 7.345, 18.537], [3.515, 9.9, 19.696], [4.028, 7.236, 14.882], [4.635, 6.827, 21.666], [9.45, 3.664, 22.857], [1.978, 7.075, 21.063], [3.909, 8.958, 18.3], [5.42, 6.074, 11.255], [8.111, 3.545, 20.12], [7.964, 10.159, 18.995], [2.286, 9.058, 13.718], [7.752, 0.557, 17.603], [10.718, 8.155, 16.843], [8.306, 8.554, 18.616], [5.953, 4.845, 11.618], [9.38, 0.252, 19.86], [1.092, 2.403, 20.299], [6.877, 3.915, 18.908], [1.596, 7.656, 15.912], [5.993, 5.217, 19.686], [2.261, 1.84, 19.951], [10.14, 9.602, 16.214]]}, "run_times": ["melt and quench of 2 cells with the learned potential PET-MAD, 64 runs (176 atoms): 3,810 to 7,221 s each on 4 vCPUs (AMD EPYC).", "r²SCAN relaxation, 127 runs (176 atoms): 197 to 989 s each on 16 vCPUs (AMD EPYC, Intel Xeon).", "HSE06 single point, 3 runs (176 atoms): 1,290 to 1,454 s each on 16 vCPUs (AMD EPYC, Intel Xeon)."]}